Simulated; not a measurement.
{"formula": "Ta2NbZn", "space_group": "P4/mmm", "property": "plasma frequency and Fermi velocity", "method": {"name": "r²SCAN", "program": "The DFT code and BoltzTraP2 26.3.1", "known_error": "In our tests on 28 metals, its plasma frequencies missed the measured ones by 13% in the median and were mostly too high, most of all in the magnets Fe and FeSn, at 1.7 and 2.6 times the measured."}, "notes": ["BoltzTraP2 interpolated the bands from 288 irreducible k-points. The sums over the Fermi surface are at 300 K, without spin–orbit coupling. The plasma frequency is Drude's, unscreened. All electrons are taken to have one mean free path λ, which isn't calculated. Correlations that make electrons heavier are left out."], "structure": {"cell": {"a": 3.353, "c": 6.038}, "sites": [["Ta", "2g", 0, 0, 0.2523], ["Nb", "1c", 0.5, 0.5, 0], ["Zn", "1d", 0.5, 0.5, 0.5]], "relaxed_in": "r²SCAN", "starting_structure": "a calculated one from the Alexandria database"}, "values": {"plasma_frequency_eV": 5.01, "rms_fermi_velocity_1e5_m_per_s": 4.52, "resistivity_times_mean_free_path_1e-16_ohm_m2": 9.46, "lowest_plasma_frequency_eV": 4.85, "highest_plasma_frequency_eV": 5.1, "resistivity_times_mean_free_path_along_best_axis_1e-16_ohm_m2": 8.96, "resistivity_times_mean_free_path_along_worst_axis_1e-16_ohm_m2": 10.6}, "ground_state": {"method": "r²SCAN", "program": "dft", "energy_above_hull_meV_per_atom": 92, "magnetic_order": "none"}, "notes_on_the_results": {"notes": ["The plasma frequency is 5.10 eV in the ab plane and 4.85 along c, with a root mean square of 5.01. On their own k-mesh, these sums have 0.80 states per eV and atom at the Fermi level.", "The resistivity times λ is 8.96 × 10⁻¹⁶ Ω m² in the ab plane and 10.6 along c, with a harmonic mean of 9.46."]}, "run_times": {"this_property": ["r²SCAN single point with band energies, 3 runs (4 atoms, 648 k-points): from 13 s (bands at 108 k-points) to 16 s (bands at 288 k-points) on 4 vCPUs (Intel Xeon), summing to 42 s.", "BoltzTraP2, band interpolation and Boltzmann transport, 2 runs (4 atoms, 4 bands): 7 s (108 irreducible k-points) and 8 s (288 irreducible k-points) on 4 vCPUs (AMD EPYC).", "Together these used 3.8 vCPU-minutes."]}}